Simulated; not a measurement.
{"formula": "NbAuIn2", "space_group": "P4/mmm", "property": "electric field gradients and quadrupole couplings", "method": {"name": "r²SCAN", "program": "dft", "known_error": "These runs use's own PAW data, which differ from the ground state's."}, "notes": ["The gradients are for atoms at rest. Vzz is the tensor's principal value of largest size. A coupling is the size of eQVzz/h, for the isotope's tabulated quadrupole moment Q (Stone, IAEA, INDC(NDS)-0833, 2021).", "Spin–orbit coupling is left out, which can move the gradients at and beside Au and In. In our tests it moved some heavy elements' by next to nothing, and Bi's in Bi₂Se₃ by over half."], "caution": "Some of these results are doubtful; see the notes after them.", "structure": {"cell": {"a": 4.367, "c": 4.046}, "sites": [["Nb", "1a", 0, 0, 0], ["Au", "1c", 0.5, 0.5, 0], ["In", "2e", 0, 0.5, 0.5]], "relaxed_in": "r²SCAN", "starting_structure": "a calculated one from the Alexandria database"}, "values": {"sites": {"Nb": {"Vzz_1e21_V_per_m2": -0.56, "asymmetry": 0.0, "isotope": "93Nb", "quadrupole_coupling_size_MHz": 4.33, "highest_NQR_line_MHz": 0.722}, "Au": {"Vzz_1e21_V_per_m2": 23.5, "asymmetry": 0.0, "Vzz_axis": "along c", "isotope": "197Au", "quadrupole_coupling_size_MHz": 311, "highest_NQR_line_MHz": 155}, "In": {"Vzz_1e21_V_per_m2": 15.3, "asymmetry": 0.09, "isotope": "115In", "quadrupole_coupling_size_MHz": 285, "highest_NQR_line_MHz": 47.4}}}, "ground_state": {"method": "r²SCAN", "program": "dft", "energy_above_hull_meV_per_atom": 108, "magnetic_order": "none"}, "notes_on_the_results": {"notes": ["By Löwdin's projections in the DFT code, Au's d orbitals hold 9.62 electrons, and dxy + dx²−y² − (dxz + dyz)/2 − dz² is −0.03, with z along the axis of Vzz. These counts move charge from anions to cations, so they compare only between sites with like neighbours, and to about 0.03 electron. A positive imbalance makes Vzz more positive, but uneven p orbitals, which aren't counted, often outweigh it.", "The gradient at Au is less sure than the known error says. Those of linear gold(I) were 11 to 38% too small, and those of square-planar gold(III) up to 1.9 mm/s off, most of all where the measured one is near zero.", "At Nb and In, a coarser mesh of k-points may change the gradient by up to a quarter, or by 0.04 × 10²¹ V/m² where it is small."]}, "run_times": {"this_property": ["r²SCAN single point with electric field gradients (4 atoms, 12,996 k-points): 1.9 min on 4 vCPUs (Intel Xeon).", "r²SCAN single point with electric field gradients on a coarser k-mesh as a check (4 atoms, 4,732 k-points): 44 s on 4 vCPUs (Intel Xeon).", "r²SCAN single point (4 atoms, 2,662 k-points): 32 s on 4 vCPUs (Intel Xeon).", "Together these used 13 vCPU-minutes."]}}